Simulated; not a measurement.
{"formula": "C28H37N3O9", "space_group": "P1", "property": "orbital make-up of the electronic states", "method": {"name": "r²SCAN+rVV10, with Löwdin's projections of the states", "program": "our DFT code", "known_error": "In our tests on 61 crystals, our DFT code and VASP agreed within 0.05 eV on a centre and 1 point on a share nine times in ten, but another choice of orbitals often changes a share by 10 to 60% of itself, and typically moves a centre by 0.1 eV, or by 0.3 for an early metal's d and 0.7 for a metal's p."}, "notes": ["Our DFT code projects the states on free atoms' orbitals, made orthogonal by Löwdin's method, and our own script averages over energy, so counts and shares are approximate.", "A shell's centre is the mean energy of the middle 80% of its filled states, over all its element's atoms, and its marks are the means around their 10% and 90% points. Its count includes its share of the bonds, so a formally empty shell has one too.", "Energies are from the valence-band top, and states are counted down to −12 eV. A shell may have gaps between its marks, so its centre is a mean and needn't be a level. Weight in a distant band can pull a mark far out, and the centre too.", "The shares of the highest filled and the lowest empty state are means over any states that are degenerate with them. Those within 0.3 eV can differ, since a flatter band nearby can outweigh that state.", "The rest of the states lies in shells that aren't named, such as most elements' outer s, or in no orbital, as between the atoms.", "The remaining notes are on the crystal's structure and ground state.", "In a crystal of molecules, the gap in r²SCAN+rVV10 was typically 35 to 45% narrower than by G₀W₀ in our tests."], "caution": "Some of these results are doubtful; see the notes after them.", "values": {"filled_shells": {"C 2p": {"electrons_per_atom": 2.7, "centre_eV": -5.59, "lower_mark_eV": -9.6, "upper_mark_eV": -2.1}, "H 1s": {"electrons_per_atom": 0.6, "centre_eV": -6.04, "lower_mark_eV": -10.2, "upper_mark_eV": -3.4}, "O 2p": {"electrons_per_atom": 4.6, "centre_eV": -4.67, "lower_mark_eV": -9.0, "upper_mark_eV": -1.6}, "N 2p": {"electrons_per_atom": 3.9, "centre_eV": -5.54, "lower_mark_eV": -10.5, "upper_mark_eV": -0.9}}, "shares_within_0.3_eV_of_the_valence_band_top_percent": {"C 2p": 52, "N 2p": 41, "O 2p": 2, "H 1s": 1, "the rest": 3}, "shares_within_0.3_eV_of_the_conduction_band_bottom_percent": {"C 2p": 74, "O 2p": 18, "H 1s": 4, "the rest": 4}, "shares_of_the_highest_filled_state_percent": {"C 2p": 51, "N 2p": 42, "O 2p": 2, "H 1s": 1, "the rest": 3}, "shares_of_the_lowest_empty_state_percent": {"C 2p": 74, "O 2p": 18, "H 1s": 4, "the rest": 4}}, "structure": {"cell": {"a": 7.338, "b": 7.738, "c": 11.845, "alpha": 78.87, "beta": 74.18, "gamma": 89.33}, "sites": [["C", "1a", 0, 0, 0], ["C", "1a", 0.0033, 0.3502, 0.3271], ["C", "1a", 0.1231, 0.0067, 0.3334], ["C", "1a", 0.1399, 0.2725, 0.6866], ["C", "1a", 0.1345, 0.3065, 0.2279], ["C", "1a", 0.1737, 0.4309, 0.6057], ["C", "1a", 0.2021, 0.1357, 0.2298], ["C", "1a", 0.2304, 0.1222, 0.6559], ["C", "1a", 0.2989, 0.4392, 0.4923], ["C", "1a", 0.3549, 0.1241, 0.5437], ["C", "1a", 0.3902, 0.2859, 0.4592], ["C", "1a", 0.4219, 0.3801, 0.8478], ["C", "1a", 0.4441, 0.9546, 0.52], ["C", "1a", 0.4602, 0.9543, 0.1384], ["C", "1a", 0.4878, 0.8582, 0.0313], ["C", "1a", 0.5127, 0.3055, 0.3368], ["C", "1a", 0.5817, 0.4079, 0.7328], ["C", "1a", 0.6305, 0.878, 0.7718], ["C", "1a", 0.6641, -0.0019, 0.1431], ["C", "1a", 0.6881, 0.1698, 0.1815], ["C", "1a", 0.7046, 0.8418, 0.9795], ["C", "1a", 0.7753, 0.8493, 0.842], ["C", "1a", 0.7885, 0.0005, 0.0137], ["C", "1a", 0.8238, 0.5871, 0.4324], ["C", "1a", 0.8583, 0.5853, 0.9375], ["C", "1a", 0.9318, 0.2217, 0.4307], ["C", "1a", 0.9468, 0.5353, 0.3217], ["C", "1a", 0.9919, 0.0508, 0.4311], ["H", "1a", 0.0372, 0.8994, 0.0671], ["H", "1a", 0.0506, 0.1281, 0.0076], ["H", "1a", 0.0444, 0.2672, 0.775], ["H", "1a", 0.0768, 0.9751, 0.9121], ["H", "1a", 0.108, 0.55, 0.6292], ["H", "1a", 0.1652, 0.8715, 0.339], ["H", "1a", 0.1854, 0.4066, 0.1476], ["H", "1a", 0.2055, -0.0012, 0.7205], ["H", "1a", 0.2448, 0.701, 0.093], ["H", "1a", 0.3021, 0.4613, 0.8371], ["H", "1a", 0.3678, 0.2425, 0.8705], ["H", "1a", 0.3916, 0.2084, 0.0662], ["H", "1a", 0.3976, 0.9057, 0.4516], ["H", "1a", 0.3972, 0.8602, 0.2206], ["H", "1a", 0.4297, 0.5814, 0.3453], ["H", "1a", 0.4056, 0.8543, 0.602], ["H", "1a", 0.427, 0.6074, 0.1254], ["H", "1a", 0.4377, 0.527, 0.9682], ["H", "1a", 0.4368, 0.9452, 0.9634], ["H", "1a", 0.5332, 0.3663, 0.6624], ["H", "1a", 0.5091, 0.7845, 0.8105], ["H", "1a", 0.5982, -0.0297, 0.4871], ["H", "1a", 0.5815, 1.0122, 0.7682], ["H", "1a", 0.6301, 0.5461, 0.7031], ["H", "1a", 0.6485, 0.2812, 0.1228], ["H", "1a", 0.7022, 0.3305, 0.7463], ["H", "1a", 0.6909, 0.5081, 0.4658], ["H", "1a", 0.6964, 0.8621, 0.6803], ["H", "1a", 0.7529, 0.62, 0.1113], ["H", "1a", 0.7927, 0.7257, 0.4137], ["H", "1a", 0.7942, 0.2552, 0.9426], ["H", "1a", 0.834, 0.1928, 0.1828], ["H", "1a", 0.8343, 0.8335, 0.2156], ["H", "1a", 0.8329, 0.2536, 0.5094], ["H", "1a", 0.8951, 0.5613, 0.5035], ["H", "1a", 0.8885, 0.951, 0.8027], ["H", "1a", 0.9383, -0.0512, 0.5102], ["O", "1a", 0.0023, 0.646, 0.2284], ["O", "1a", 0.3272, 0.5962, 0.417], ["O", "1a", 0.4835, 0.414, 0.946], ["O", "1a", 0.5677, 0.1565, 0.3018], ["O", "1a", 0.5612, 0.451, 0.269], ["O", "1a", 0.6997, 0.8504, 0.225], ["O", "1a", 0.7398, 0.1445, 0.9351], ["O", "1a", 0.8623, 0.6816, 0.8291], ["O", "1a", 0.9273, 0.4406, 0.9496], ["N", "1a", 0.337, 0.1005, 0.1317], ["N", "1a", 0.3862, 0.6882, 0.0586], ["N", "1a", 0.7739, 0.6738, 0.0236]], "relaxed_in": "r²SCAN+rVV10", "starting_structure": "a measured one from the Crystallography Open Database"}, "ground_state": {"method": "r²SCAN+rVV10", "program": "our DFT code", "energy_above_hull_meV_per_atom": 162, "magnetic_order": "none"}, "notes_on_the_results": {"notes": ["What a shell has below the lowest energy that is counted, as in the 2s bands of N, O and F, is left out, so its count can be short. That limit may run through a band here, so the marks and centres of H 1s and N 2p may depend on it.", "The remaining notes are on the crystal's structure and ground state.", "Its volume ends 7% smaller than in the measured structure from which it began. The calculation leaves out thermal and zero-point expansion."]}, "run_times": {"this_property": ["Our DFT code, r²SCAN+rVV10 single point with density of states (77 atoms, 48 k-points, 320-point k-mesh for the density of states): 8.1 min on 16 vCPUs (Intel Xeon)."]}}